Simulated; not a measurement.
{"formula": "Be2SeS", "space_group": "I-42d", "property": "relaxed structure and formation energy", "method": {"name": "r²SCAN", "program": "dft", "known_error": "On compounds other than oxides and halides in our tests, it missed measured formation enthalpies by 0.06 eV per atom and volumes by 1.6% on average. Its competing phases and elements may have used any of our builds. Put on one zero, their energies agreed within 0.13 meV per atom in nine of ten, but about one magnetic run in fifty ended in another state."}, "notes": ["A learned potential took the relaxation's first steps, and DFT finished it. No distortion of lower symmetry was looked for, except any that an order of spins or orbitals brings, so the crystal may be unstable against one.", "The hull is built from a list of measured and predicted phases of these elements, in the same method. Most of those were relaxed by a learned potential and then loosely by DFT, which in a few left the potential's cell as it was.", "The formation energy is relative to hcp Be, trigonal Se and orthorhombic S₈.", "Our list of phases has no other structure of this formula, so none was compared.", "The gap in r²SCAN is typically 20 to 30% too narrow, by our tests."], "values": {"formation_energy_eV_per_atom": -1.07, "energy_above_hull_meV_per_atom": 10, "cohesive_energy_eV_per_atom": 4.34, "band_gap_eV": 3.27, "gap_is_direct": true, "least_direct_gap_eV": 3.27, "density_g_per_cm3": 3.4, "volume_Å3_per_atom": 15.75, "magnetic_order": "none", "dimensions_of_bonding": 3, "is_polar": false, "nearest_neighbours_Å": {"Be–S": 2.12, "Be–Se": 2.22}, "neighbours": {"Be": "2 S at 2.12 Å and 2 Se at 2.22 Å [BeS₂Se₂ tetrahedron, angles 106 to 113°]", "Se": "4 Be at 2.22 Å", "S": "4 Be at 2.12 Å"}, "shortest_distances_of_other_pairs_Å": {"Be–Be": 3.42}, "lowest_mixture_of_other_formulas": [{"formula": "BeS", "space_group": "F-43m", "share_of_atoms": 0.5, "formation_energy_eV_per_atom": -1.222, "structure_is_from": "the Materials Project"}, {"formula": "BeSe", "space_group": "F-43m", "share_of_atoms": 0.5, "formation_energy_eV_per_atom": -0.939, "structure_is_from": "the Materials Project"}], "energy_above_that_mixture_meV_per_atom": 10}, "structure": {"cell": {"a": 5.015, "c": 10.022}, "sites": [["Be", "8d", 0.268, 0.25, 0.125], ["Se", "4a", 0, 0, 0], ["S", "4b", 0, 0, 0.5]], "relaxed_in": "r²SCAN", "before_relaxation": {"source": "a calculated one from the Alexandria database", "space_group": "I-42d", "cell": {"a": 5.028, "c": 10.05}, "sites": [["Be", "8d", 0.2689, 0.25, 0.125], ["Se", "4a", 0, 0, 0], ["S", "4b", 0, 0, 0.5]]}}, "notes_on_the_results": {"notes": ["Through its 2 Se and 2 S, Be shares corners with 12 Be (Be–S/Se–Be 108 to 111°).", "The relaxed crystal is itself among the listed phases, one from Alexandria.", "No moments survive from a start with parallel spins.", "The band gap is direct, at Γ."]}, "run_times": {"relaxation_and_ground_state": ["The learned potential PET-MAD, first guess at the structure, which DFT may not use (8 atoms): 12 s on 4 vCPUs (AMD EPYC).", "r²SCAN single point, 2 runs (8 atoms): 5 s (288 k-points) and 6 s (75 k-points, spin-polarised) on 4 vCPUs (AMD EPYC).", "r²SCAN relaxation (8 atoms, 75 k-points, 4 steps): 5 s on 4 vCPUs (AMD EPYC).", "r²SCAN single point with band energies, 2 runs (8 atoms, 75 k-points): 4 s (bands at 7 k-points) and 7 s (bands at 55 k-points) on 4 vCPUs (AMD EPYC).", "Together these used 2.6 vCPU-minutes."]}}